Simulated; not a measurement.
{"formula": "FeNb2O6", "space_group": "Pbcn", "property": "barrier to an ion's migration", "of": {"ion": "O", "charge": -2, "mechanism": "vacancy", "path": "the easiest that leads in all three directions"}, "method": {"name": "r²SCAN+U (U = 2.5 eV on Fe) in a supercell, on paths from nudged elastic bands in the learned potential PET-OMat", "program": "The DFT code, with UPET 0.3.1 and ASE 3.30 for the paths", "known_error": "For doubly charged ions in magnets we have compared only two barriers with measurements, and r²SCAN+U was within the measured range for Co in CoO, and 0.4 eV above it for Ni in NiO, where half of that came from a saddle that ended in a higher electronic state."}, "notes": ["The barrier is the least energy, above the lowest form of one isolated vacancy, at which the hops that were found join into one network in three directions. The energy to make the vacancy, its binding to other defects, and zero-point motion are left out.", "The supercell has 72 atoms and repeats every 7.7 Å, with the crystal's lattice held. The vacancy is made by removing O²⁻, against a uniform background charge, so no polaron goes with it.", "The potential's own figures come from structures that the learned potential PET-OMat relaxed and DFT didn't. The potential was trained on PBE, and has no notion of charge.", "The limiting hop is that of DFT's path, and needn't be the one that sets the potential's own barrier.", "An element's sites are numbered in the order in which the structure lists them.", "The search follows a limited number of forms and hops, and can miss a lower path.", "Fixed settings of the search for hops, unless a run says otherwise: BFGS relaxes the defect's forms to 0.015 eV/Å or for 150 steps, whichever comes first. Each hop is first relaxed halfway along, in up to 5 of the roomiest ways past the atoms in between. Only hops that may bear on a barrier, and a few more, get a band, by one of those ways. Another way gets one only if its middle lies below that band's top, so a lower way can be missed. A band starts with 5 to 9 images between its ends, and has springs of 1 eV/Å² and the improved tangent. FIRE moves it to 0.3 eV/Å or for 25 steps, and then, with its top image climbing and looser limits for the others, to 0.04 eV/Å or for 80 steps. A band that passes a resting place is split there. A top image that hasn't settled is then moved on its own, by BFGS. A hop is given up if its ends relax to other places, if over 0.12 eV/Å is left on its top image, or if an atom jumps over 2.2 Å between images. In a larger cell BFGS relaxes each form and saddle to 0.01 eV/Å or for 110 steps, with a saddle kept from moving along its unstable mode, or along its band if none is found. It counts as lost there if its fastest atom's distance to one of its 4 nearest neighbours changes by over 0.3 Å. Any band still running 120 minutes into the search is stopped, and so is any relaxation at 180 minutes.", "Fixed settings of the denser bands in PET-OMat: up to 12 hops that still have no saddle, and may decide the easiest path or the barrier that was asked for, get such bands from two starts, and keep the lower. Those have 7 to 35 images between their ends, whatever number the run has set, and springs of 5 eV/Å². FIRE moves them whole for up to 250 steps, and only then do their top images climb, by BFGS. They are given up 220 minutes into the search, and in this potential the search's other two limits on time are 180 minutes longer than usual.", "Fixed settings of DFT's correction of a hop: it takes up to 10 quasi-Newton steps, which start from the potential's force constants and move no atom over 0.2 Å. They end once the next is predicted to change the energy by under 0.02 eV, or 0.06 after the last that is allowed, and that change is added. A saddle whose first forces reach 0.15 eV/Å (rms) is also tested by a step off it, if any step is left.", "The remaining notes are on the crystal's structure and ground state.", "In our tests on oxides, the gap in r²SCAN with a U missed measured ones by 0.5 eV on average, and was about as often too wide as too narrow.", "r²SCAN+U can choose the wrong magnetic order, or give one to a crystal that really has none."], "caution": "Some of these results are doubtful; see the notes after them.", "values": {"barrier_in_all_three_directions_eV": 1.53, "hops_calculated_in_DFT": [{"between": "O2 and O3", "length_Å": 2.6, "saddle_above_the_lowest_form_eV": 0.6}, {"between": "O1 and O2", "length_Å": 2.81, "saddle_above_the_lowest_form_eV": 0.88}, {"between": "O2 and O2", "length_Å": 2.78, "direction": "in the bc plane", "saddle_above_the_lowest_form_eV": 1.02}, {"between": "O1 and O2", "length_Å": 2.91, "saddle_above_the_lowest_form_eV": 1.09}, {"between": "O1 and O3", "length_Å": 2.99, "saddle_above_the_lowest_form_eV": 1.46}, {"between": "O2 and O3", "length_Å": 2.86, "saddle_above_the_lowest_form_eV": 1.52}, {"between": "O1 and O1", "length_Å": 2.75, "direction": "along ⟨102⟩", "saddle_above_the_lowest_form_eV": 1.53}, {"between": "O1 and O1", "length_Å": 2.85, "direction": "along ⟨012⟩", "saddle_above_the_lowest_form_eV": 1.61}, {"between": "O1 and O2", "length_Å": 3.15, "saddle_above_the_lowest_form_eV": 2.18}], "energy_above_the_lowest_form_eV": {"O1": 0.0, "O2": 0.27, "O3": 0.51}, "neighbours_of_the_moving_ion": {"at_the_limiting_saddle": "1 Fe at 2.04 Å and 2 Nb at 2.28 to 2.32 Å", "nearest_other_atom_there": "Fe at 2.50 Å", "nearest_Fe_there_had_they_not_moved": "2.00 Å", "nearest_Fe_when_it_is_on_its_lattice_site": "2 at 2.14 Å"}, "by_the_learned_potential_alone": {"barrier_in_all_three_directions_without_size_correction_eV": 1.16, "energies_along_the_limiting_hop_without_size_correction_eV": [0.0, 0.25, 0.72, 1.01, 0.76, 0.27, 0.01], "limiting_hop_bows_by_Å": 0.4}}, "structure": {"cell": {"a": 14.284, "b": 5.765, "c": 5.051}, "sites": [["Fe", "4c", 0, 0.168, 0.25], ["Nb", "8d", 0.1607, 0.3171, 0.7453], ["O", "8d", 0.0807, 0.1155, 0.8985], ["O", "8d", 0.0966, 0.3987, 0.4234], ["O", "8d", 0.2444, 0.3736, 0.0724]], "relaxed_in": "r²SCAN+U (U = 2.5 eV on Fe)", "starting_structure": "a measured one from the Crystallography Open Database"}, "ground_state": {"method": "r²SCAN+U", "program": "dft", "energy_above_hull_meV_per_atom": 0, "magnetic_order": "antiferromagnetic", "kind_of_order_is_decided_in_this_method": false}, "notes_on_the_results": {"notes": ["Those differ slightly, which adds to the error of any difference between the runs, and can by itself fail a check.", "As the potential relaxes it in this supercell, without DFT, the vacancy is lowest at O1. It is 0.13 eV higher at O2 and 0.42 eV higher at O3.", "The barrier isn't corrected for the strain between the defect and its periodic copies, which is often worth 0.1 eV. The potential's correction, from a cell of 288 atoms (15.3 Å), wasn't applied, since the potential misses r²SCAN+U's energy for a form or saddle here by over 0.2 eV. The potential's own barrier is about the same in both cells, at 1.16 and 1.17 eV.", "The supercell's net moment is 0.0 μB with the vacancy at rest, and 0.0 at the saddle. Each was started from one pattern of spins, and other states of the spins or orbitals, which weren't searched, could shift the barrier.", "On the potential's vacancy and saddle, r²SCAN+U found forces of 0.33 eV/Å (rms). Relaxing them in r²SCAN+U moved atoms by up to 0.09 Å. That took 3 steps for the vacancy and 2 steps for the saddle.", "Of 25 candidate hops, the potential has a finished band for 18. With no correction for the cell's size, it has the limiting hop's top at 1.01 eV. The lowest hops that this calculation left to the potential are one from O2 to O3, of 2.76 Å, with its top at 1.33 eV; one from O1 to O3, of 2.99 Å along ⟨102⟩, at 1.43 eV; one from O1 to O3, of 2.91 Å, at 1.50 eV. Those with no finished band include one from O1 to O2, of 3.12 Å, whose roughly relaxed middle lies at 1.94 eV.", "The easiest path, which crosses the crystal along c, takes 1.02 eV, by a calculation that rests partly on structures which only the potential relaxed.", "To the potential this lattice is squeezed, with a mean pressure of 6.4 GPa, which can shift its own values. PET-OMat learned the oxides and fluorides of Fe with a Hubbard U. PET-OMat takes no spins as input, and learned mostly from parallel ones.", "In the supercell the potential has 1.06 eV for the saddle that limits its own easiest path, and on the same structures, with no atom moved, a second potential, MACE-MPA-0, has 1.06 eV.", "The remaining notes are on the crystal's structure and ground state.", "The magnetic order is undecided, since the lowest states are too close to rank with confidence.", "The gap depends on the order: in r²SCAN+U and on the same k-points, another state, with a net moment of 4.0 μB per formula unit, has a gap that is 0.11 eV narrower."]}, "run_times": {"this_property": ["The learned potential PET-OMat, relaxations and nudged elastic bands for a vacancy's hops, then single points of the smaller cell in MACE-MPA-0 (71 atoms, at least 18 paths, minima and saddles relaxed again with 287 atoms): 46 min on 16 vCPUs (AMD EPYC).", "The learned potential PET-OMat, finite-difference Hessian to precondition DFT's steps, 12 runs (71 atoms): 30 to 53 s each on 4 vCPUs, summing to 8.4 min.", "r²SCAN+U single point, 45 runs (71 atoms, 1 k-point, spin-polarised, charged cell): 68 s to 5.3 min each on 4 vCPUs, summing to 99 min.", "r²SCAN+U single point (71 atoms, 1 k-point, spin-polarised, charged cell): 5 s on one H100 GPU.", "r²SCAN+U single point, with its SCF unconverged, 8 runs (71 atoms, 1 k-point, spin-polarised, charged cell): 4.9 to 20 min each on 4 vCPUs, summing to 86 min.", "r²SCAN+U single point, 7 runs (71 atoms, 1 k-point, spin-polarised, charged cell): 2.2 to 8.5 min each on 16 vCPUs, summing to 30 min.", "r²SCAN+U single point, 2 runs (71 atoms, 1 k-point, spin-polarised, charged cell): 21 to 22 s each on one H100 GPU.", "Together these used 33 vCPU-hours and 49 s of an H100."]}}